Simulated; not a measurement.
{"formula": "SrO", "space_group": "Fm-3m", "property": "relaxed structure and ground state", "method": {"name": "r²SCAN", "program": "dft", "in_general": "The crystal is relaxed with density functional theory in a plane-wave PAW code, using r²SCAN, a meta-GGA functional, with spin. DFT starts from a learned potential's guess (PET-MAD or PET-OMat) where that lies near the starting structure, and from the starting structure too where the guess goes far. A few collinear magnetic orders are tried wherever a moment survives, and the relaxation keeps the starting symmetry unless such an order lowers it. All this is at 0 K, for perfectly ordered crystals, without zero-point energy, spin–orbit coupling, a Hubbard U or long-range dispersion forces."}, "structure": {"cell": {"a": 5.16}, "sites": [["Sr", "4a", 0, 0, 0], ["O", "4b", 0.5, 0.5, 0.5]], "relaxed_in": "r²SCAN", "starting_structure": "a measured one from the Crystallography Open Database", "before_relaxation": {"space_group": "Fm-3m", "cell": {"a": 5.143}, "sites": [["Sr", "4a", 0, 0, 0], ["O", "4b", 0.5, 0.5, 0.5]]}}, "values": {"volume_Å3_per_atom": 17.17, "density_g_per_cm3": 5.01, "formation_energy_eV_per_atom": -2.976, "cohesive_energy_eV_per_atom": 5.29, "band_gap_eV": 3.8, "least_direct_gap_eV": 3.88, "magnetic_order": "none"}, "measured": ["Measured at 298 K: a = 5.161 Å (Verbraeken et al., Journal of Materials Chemistry, 2009; COD 7200689). The relaxed volume is 0.1% smaller.", "The calculation began from the structure of COD 7102430 (Hayward, Chemical Communications, 2004, doi:10.1039/b312792c)."], "notes_on_the_results": {"notes": ["Relaxed SrO: space group Fm-3m, 2 atoms in the primitive cell, 17.17 Å³ per atom, 5.01 g/cm³", "Neighbours: Sr has 6 O at 2.58 Å [SrO₆ octahedron]. O has 6 Sr at 2.58 Å. The shortest Sr–Sr distance is 3.65 Å.", "Formation energy: −2.976 eV per atom, from fcc Sr (space group Fm-3m, ferromagnetic in r²SCAN, unlike the real metal; the moments lower it by about 8 meV per atom) and O₂ molecules.", "Magnetism: no moments survive from a start with parallel spins.", "Band gap (r²SCAN): 3.80 eV, indirect, from Γ to X. The least direct gap is 3.88 eV, at X."]}, "run_times": {"this_calculation": ["r²SCAN single point, 2 runs (2 atoms): 1 s (10×10×10 k-mesh) and 2 s (7×7×7 k-mesh, spin-polarised) on 4 vCPUs (Intel Xeon).", "r²SCAN relaxation (2 atoms, 7×7×7 k-mesh, 4 steps): 2 s on 4 vCPUs (Intel Xeon).", "r²SCAN single point with band energies, 3 runs (2 atoms, 7×7×7 k-mesh): from 1 s (bands at 68 k-points) to 1 s (bands at 6 k-points) on 4 vCPUs (Intel Xeon), summing to 3 s.", "Together these used 32 vCPU-seconds."]}}